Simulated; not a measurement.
{"formula": "Sr2PdGa7", "space_group": "P-4m2", "property": "plasma frequency and Fermi velocity", "method": {"name": "r²SCAN", "program": "The DFT code and BoltzTraP2 26.3.1", "known_error": "In our tests on 28 metals, its plasma frequencies missed the measured ones by 13% in the median and were mostly too high, most of all in the magnets Fe and FeSn, at 1.7 and 2.6 times the measured."}, "notes": ["BoltzTraP2 interpolated the bands from 4356 irreducible k-points. The sums over the Fermi surface are at 300 K, without spin–orbit coupling. The plasma frequency is Drude's, unscreened. All electrons are taken to have one mean free path λ, which isn't calculated. Correlations that make electrons heavier are left out."], "values": {"plasma_frequency_eV": 4.88, "rms_fermi_velocity_1e5_m_per_s": 7.94, "resistivity_times_mean_free_path_1e-16_ohm_m2": 17.3, "lowest_plasma_frequency_eV": 3.41, "highest_plasma_frequency_eV": 5.46, "resistivity_times_mean_free_path_along_best_axis_1e-16_ohm_m2": 14.0, "resistivity_times_mean_free_path_along_worst_axis_1e-16_ohm_m2": 33.0}, "structure": {"cell": {"a": 4.361, "c": 10.793}, "sites": [["Sr", "2g", 0, 0.5, 0.2472], ["Pd", "1a", 0, 0, 0], ["Ga", "1b", 0.5, 0.5, 0], ["Ga", "1c", 0.5, 0.5, 0.5], ["Ga", "1d", 0, 0, 0.5], ["Ga", "2g", 0, 0.5, 0.6361], ["Ga", "2g", 0, 0.5, 0.8738]], "relaxed_in": "r²SCAN", "starting_structure": "a calculated one from the Alexandria database"}, "ground_state": {"method": "r²SCAN", "program": "dft", "energy_above_hull_meV_per_atom": 22, "magnetic_order": "none"}, "notes_on_the_results": {"notes": ["The plasma frequency is 5.46 eV in the ab plane and 3.41 along c, with a root mean square of 4.88. On their own k-mesh, these sums have 0.30 states per eV and atom at the Fermi level.", "The resistivity times λ is 14.0 × 10⁻¹⁶ Ω m² in the ab plane and 33.0 along c, with a harmonic mean of 17.3."]}, "run_times": {"this_property": ["r²SCAN single point with band energies (10 atoms, 256 k-points, bands at 50 k-points): 35 s on 4 vCPUs (AMD EPYC).", "r²SCAN single point with band energies, 11 runs (10 atoms, 256 k-points): from 14 s (bands at 252 k-points) to 81 s (bands at 2,178 k-points) on 16 vCPUs (AMD EPYC), summing to 7.2 min.", "BoltzTraP2, band interpolation and Boltzmann transport, 5 runs (10 atoms): from 6 s (4 bands, 50 irreducible k-points) to 29 s (5 bands, 1,650 irreducible k-points) on 4 vCPUs (AMD EPYC), summing to 60 s.", "BoltzTraP2, band interpolation and Boltzmann transport (10 atoms, 5 bands, 4,356 irreducible k-points): 93 s on 32 vCPUs (AMD EPYC).", "Together these used 2.9 vCPU-hours."]}}